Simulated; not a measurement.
{"series": "Loss of a proton from Ru(III) with n × ethanolamine, at a net charge of +3", "what_changes": "the number of ligands, n", "about": "These values are gathered from the members' own records, and the series may have further members that aren't given here. A pair of members is compared in the methods that have both. The methods disagree on it if two put it in opposite orders, each by more than any stated margin, and it's otherwise too close to tell if one is within that margin. Signs are counted likewise. A percentage is null where the mean size is within the margin. Agreement between methods doesn't show that they're right.", "quantities": [{"quantity": "pKa, with 12 outer waters", "methods_and_checks": ["Single points in def2-TZVPD and SMD water, with any CCSD(T) in a local approximation (DLPNO) and near its basis limit, on B3LYP-D4's structures and vibrations of the lowest forms that a learned potential proposed, at 25 °C. Any CCSD(T) has ωB97M-V's outer waters. All methods share their arrangements, which scatter by about 6 kJ/mol a solute, so small differences between members may be chance. Against 183 pKa values of complexes and oxoacids that were measured, or follow from measured constants, ωB97M-V's values with 12 outer waters were 1.6 powers of ten off on average (26% of their mean size), with a mean error of −0.3. The other methods' average misses were: PBE0-D3(BJ) 2.2, r²SCAN-D4 2.6, CCSD(T) 2.1 (on 81). Between like-charged cases that differ only in the ion or the ligand, the 1548 changes were off by 55% of their measured mean size, and 90% of the 1221 of a power of ten or more had the right sign. Within one oxidation state, the 563 changes were off by 80% of their measured mean size, and 85% of the 362 of a power of ten or more had the right sign. The check of ωB97M-V, whose marks were 2 powers of ten, 50% and 85%, was missed. "], "members": [{"member": "n = 1", "note": "[Ru(C₂H₇NO)(H₂O)₄]³⁺ ⇌ [Ru(C₂H₆NO)(H₂O)₄]²⁺ + H⁺.", "ωB97M-V": -0.8, "PBE0-D3(BJ)": -3.0, "r²SCAN-D4": -3.5}, {"member": "n = 2", "note": "[Ru(C₂H₇NO)₂(H₂O)₂]³⁺ ⇌ [Ru(C₂H₆NO)(C₂H₇NO)(H₂O)₂]²⁺ + H⁺. Its record lists a doubt.", "ωB97M-V": 0.1, "PBE0-D3(BJ)": -0.2, "r²SCAN-D4": -1.4}], "agreement": {"margin": 0.5, "all methods": {"on_each_member's_sign": {"agree": 1, "disagree": 0, "too_close_to_tell": 1}, "on_each_pair's_order": {"agree": 1, "disagree": 0}}, "PBE0-D3(BJ) against ωB97M-V": {"on_each_member's_sign": {"agree": 1, "disagree": 0, "too_close_to_tell": 1}, "on_each_pair's_order": {"agree": 1, "disagree": 0}, "mean_difference": -1.25, "mean_absolute_difference_as_percent_of_the_mean_size": null, "mean_absolute_difference_in_changes_between_members_as_percent_of_their_mean_size": 211.1}, "r²SCAN-D4 against ωB97M-V": {"on_each_member's_sign": {"agree": 1, "disagree": 0, "too_close_to_tell": 1}, "on_each_pair's_order": {"agree": 1, "disagree": 0}, "mean_difference": -2.1, "mean_absolute_difference_as_percent_of_the_mean_size": null, "mean_absolute_difference_in_changes_between_members_as_percent_of_their_mean_size": 133.3}}}, {"quantity": "pKa, with no outer waters", "methods_and_checks": ["Single points in def2-TZVPD and SMD water, with any CCSD(T) in a local approximation (DLPNO) and near its basis limit, on B3LYP-D4's structures and vibrations of the lowest forms that a learned potential proposed, at 25 °C. Each species' form was chosen by ωB97M-V, allowing for outer waters, and so needn't be its lowest without them, or in another method. Against 184 pKa values of complexes and oxoacids that were measured, or follow from measured constants, ωB97M-V's values with no outer waters were 3.7 powers of ten off on average (61% of their mean size), with a mean error of −1.6. The other methods' average misses were: PBE0-D3(BJ) 3.7, r²SCAN-D4 3.6, LC-ωPBE-D3(BJ) 3.8, CCSD(T) 4.3 (on 98). Between like-charged cases that differ only in the ion or the ligand, the 1583 changes were off by 91% of their measured mean size, and 87% of the 1256 of a power of ten or more had the right sign. Within one oxidation state, the 564 changes were off by 118% of their measured mean size, and 85% of the 363 of a power of ten or more had the right sign. The check of ωB97M-V, whose marks were 2 powers of ten, 50% and 85%, was missed. "], "members": [{"member": "n = 1", "note": "[Ru(C₂H₇NO)(H₂O)₄]³⁺ ⇌ [Ru(C₂H₆NO)(H₂O)₄]²⁺ + H⁺.", "ωB97M-V": -6.9, "PBE0-D3(BJ)": -5.2, "r²SCAN-D4": -7.6, "LC-ωPBE-D3(BJ)": -3.7}, {"member": "n = 2", "note": "[Ru(C₂H₇NO)₂(H₂O)₂]³⁺ ⇌ [Ru(C₂H₆NO)(C₂H₇NO)(H₂O)₂]²⁺ + H⁺. Its record lists a doubt.", "ωB97M-V": -6.4, "PBE0-D3(BJ)": -4.6, "r²SCAN-D4": -6.9, "LC-ωPBE-D3(BJ)": -2.9}], "agreement": {"margin": 0.5, "all methods": {"on_each_member's_sign": {"agree": 2, "disagree": 0}, "on_each_pair's_order": {"agree": 0, "disagree": 0, "too_close_to_tell": 1}}, "PBE0-D3(BJ) against ωB97M-V": {"on_each_member's_sign": {"agree": 2, "disagree": 0}, "on_each_pair's_order": {"agree": 0, "disagree": 0, "too_close_to_tell": 1}, "mean_difference": 1.75, "mean_absolute_difference_as_percent_of_the_mean_size": 26.3, "mean_absolute_difference_in_changes_between_members_as_percent_of_their_mean_size": null}, "r²SCAN-D4 against ωB97M-V": {"on_each_member's_sign": {"agree": 2, "disagree": 0}, "on_each_pair's_order": {"agree": 0, "disagree": 0, "too_close_to_tell": 1}, "mean_difference": -0.6, "mean_absolute_difference_as_percent_of_the_mean_size": 9.0, "mean_absolute_difference_in_changes_between_members_as_percent_of_their_mean_size": null}, "LC-ωPBE-D3(BJ) against ωB97M-V": {"on_each_member's_sign": {"agree": 2, "disagree": 0}, "on_each_pair's_order": {"agree": 0, "disagree": 0, "too_close_to_tell": 1}, "mean_difference": 3.35, "mean_absolute_difference_as_percent_of_the_mean_size": 50.4, "mean_absolute_difference_in_changes_between_members_as_percent_of_their_mean_size": null}}}]}